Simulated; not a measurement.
{"material": "amorphous SiO₂/largely crystalline HfO₂ with an oxide layer of 75% Zr and 25% Mg", "family": "dipole layers between amorphous silica and largely crystalline hafnia", "design": {"dopant": "Mg", "codopant": "Zr", "share": 75}, "added_cations_1e14_per_cm2": {"Mg": 1.81, "Zr": 5.44}, "method": "Learned potentials made this structure. NEP89 quenched the two films, and PET-MAD relaxed them, and then, with every mass set to 25 u, melted the middle of the stack at 5000 K, held it at 3200 K for 4.5 ps, cooled it to 1400 K in 9 ps and then to 100 K, and relaxed it. r²SCAN at 500 eV (PAW, Γ point, dipole correction) then relaxed it for up to 12 steps, towards 0.12 eV/Å. Atoms tagged 0 stayed where the potentials put them, and those tagged 2 moved as one body. The undoped stacks' and crystalline oxides' values were calculated beforehand in the DFT code, with the same PAW files. A threshold shift is the vacuum step of a blank, which is the same stack with a layer of HfO₂, less this stack's.", "check_against_measurements": "This method missed its check: for six elements, differences between mean shifts were 0.32 V off, where 0.25 was allowed and predicting no change gives 0.44. That supports a large change's direction, and not its size. The other quantities are unchecked. No measured shift was compared for Zr.", "limits": "There is no silicon channel, gate metal or fixed charge, and the layer was put at the interface by hand. The potentials have no explicit long-range electrostatics. PET-MAD's energies favour large dipoles more than r²SCAN's do, so it probably exaggerates differences between layers. The slab's free faces can set its gap. The melt's height is fixed by an assumed volume for each oxide, which the added thickness mostly repeats.", "note": "This is one small glass. Its step scatters from glass to glass by 0.6 to 1.2 V, depending on the layer, so only the mean of many is a prediction. A state's shares are as the DFT code divides it among the atoms, and another division would give other shares.", "zero_of_the_shifts": "The blank only adds HfO₂ to HfO₂, which should shift nothing, yet its vacuum step lies 0.26 ± 0.05 V from that of the stack with no layer, for an unknown cause. So the zero of these shifts is unsure by about that much, and those from the blank were mostly more negative than the measured ones. This layer's mean shift is negative from the blank and positive from the stack with no layer, so the calculation doesn't show which way it moves a threshold.", "threshold_shift_of_all_cells_V": {"mean": -0.092, "standard_error": 0.061, "cells": 128, "mean_from_the_stack_with_no_layer": 0.173}, "r2SCAN": {"vacuum_step_hafnia_less_silica_eV": -1.713, "slab_gap_eV": 4.349, "highest_filled_state_shares": {"Si": 0.0, "O": 0.94, "Hf": 0.02, "Zr": 0.03, "Mg": 0.0}, "lowest_empty_state_shares": {"Si": 0.0, "O": 0.39, "Hf": 0.56, "Zr": 0.04, "Mg": 0.01}, "threshold_shift_V": 0.086, "largest_force_left_eV_per_angstrom": 0.764, "dopants": {"Mg": {"effective_coordination_number": 5.06, "oxygen_bond_angstrom": 2.052, "share_of_its_oxygens_on_Si": 0.0, "share_of_its_oxygens_on_Hf": 0.91}, "Zr": {"effective_coordination_number": 4.59, "oxygen_bond_angstrom": 2.029, "share_of_its_oxygens_on_Si": 0.58, "share_of_its_oxygens_on_Hf": 0.46}}, "Si_O_Si_bridges": 41, "oxygens_on_one_Si": 14, "O_O_bonds": 0}, "structure_from_the_learned_potentials": {"cell_angstrom": [10.5, 10.5, 29.0], "elements": "Si Si O O Si O O Si O Si Si Si O O O O Si Si O O O O Si O O O O O Si O Si O O O O O Si O Si O Si O O O O O O O O O Si O Si Si Si Si O Si O O O O O Si Si O O O O O O Si O O O O O O Hf O O O O O Hf O O Hf O Hf O O Hf O O O Hf Hf O Hf Hf O O Hf O O O O Hf Hf O Hf Hf Hf O O O O Hf O O O O O O O Hf O Hf Hf O O Hf O O O O Hf Hf Hf O Hf O O O O Zr Zr O O Zr Mg O O O Zr O Zr O O O O O O Mg Zr", "tags": "1001111011100101110100101010010110101001110001111110100011100001001110101122122121122222211111211212222112122221212111122211111121222121212111221111111111111111111111", "positions_angstrom": [[7.538, 8.853, 14.76], [10.06, 7.42, 6.316], [2.42, 7.739, 7.455], [3.86, 8.166, 9.83], [1.072, 1.336, 11.94], [0.569, 3.525, 9.338], [6.288, 3.104, 10.213], [6.4, 3.985, 6.863], [1.352, 8.055, 11.608], [3.135, 3.042, 13.139], [6.063, 0.06, 12.442], [7.18, 6.887, 6.01], [9.618, 8.591, 7.368], [4.009, 2.648, 11.8], [2.889, 2.609, 8.379], [1.944, 0.938, 10.607], [10.294, 3.852, 10.695], [7.7, 3.375, 9.442], [6.654, 5.325, 5.92], [0.402, 5.236, 11.225], [2.307, 5.9, 5.659], [6.117, 7.909, 5.279], [5.017, 3.656, 11.042], [0.992, 3.598, 6.853], [4.131, 4.471, 9.968], [8.722, 7.001, 5.45], [9.328, 8.26, 11.878], [6.251, 1.048, 8.427], [8.091, 9.01, 7.733], [7.971, 7.41, 14.073], [3.432, 8.661, 8.305], [3.603, 7.437, 12.38], [0.015, 1.495, 15.556], [0.709, 1.144, 8.3], [6.585, 8.438, 15.986], [4.889, 4.062, 7.432], [9.056, 6.99, 12.875], [2.571, 5.163, 8.133], [4.986, 8.916, 5.904], [5.946, 7.371, 11.648], [1.496, 0.12, 9.258], [6.815, 9.611, 13.531], [0.806, 8.001, 5.412], [0.138, 6.085, 7.077], [6.625, 2.439, 6.282], [5.706, 1.358, 13.318], [8.361, 1.869, 9.342], [8.208, 5.749, 12.349], [0.027, 2.554, 11.664], [8.75, 4.158, 10.35], [4.627, 8.199, 11.283], [2.778, 10.134, 8.298], [0.171, 9.086, 11.39], [1.266, 2.675, 8.188], [3.678, 4.028, 8.499], [6.469, 0.862, 6.802], [5.537, 4.615, 12.181], [3.622, 7.659, 14.018], [10.163, 10.272, 17.751], [7.447, 4.266, 8.062], [7.717, 10.283, 6.746], [4.834, 8.659, 7.511], [3.55, 8.438, 5.218], [7.345, 0.61, 9.581], [1.484, 5.181, 6.907], [7.299, 7.582, 7.496], [0.284, 10.443, 12.336], [7.923, 9.628, 9.215], [6.937, 0.486, 11.134], [5.354, 0.035, 5.877], [3.778, 9.163, 14.508], [2.321, 7.546, 5.84], [7.799, 7.936, 20.108], [2.156, 0.299, 16.471], [3.7, 4.395, 23.731], [6.146, 7.89, 23.779], [0.181, 5.79, 18.647], [6.466, 6.138, 21.967], [7.582, 0.89, 22.247], [8.945, 9.522, 15.153], [3.745, 6.134, 21.77], [2.129, 9.56, 18.624], [2.652, 4.378, 20.128], [8.999, 9.637, 21.77], [7.583, 4.389, 22.253], [8.953, 7.89, 23.727], [3.699, 0.89, 23.722], [2.334, 7.887, 22.248], [6.141, 0.885, 23.772], [4.365, 4.967, 15.876], [5.341, 3.517, 16.951], [10.334, 0.88, 19.947], [1.324, 1.003, 18.492], [5.137, 7.83, 19.658], [8.947, 0.892, 23.723], [7.813, 2.71, 17.949], [3.883, 9.573, 19.62], [10.247, 6.137, 23.356], [4.957, 0.892, 19.253], [2.334, 4.389, 22.253], [4.999, 9.636, 23.35], [6.464, 2.64, 21.964], [1.219, 9.638, 21.969], [9.043, 6.326, 19.648], [9.905, 4.73, 15.893], [6.145, 4.385, 23.782], [2.645, 7.757, 20.196], [8.993, 2.643, 21.77], [4.996, 6.136, 23.358], [2.331, 0.89, 22.251], [3.744, 2.646, 21.772], [1.328, 7.633, 18.535], [7.586, 7.887, 22.252], [6.592, 4.489, 18.222], [1.215, 6.137, 21.961], [2.592, 0.961, 20.168], [7.924, 2.437, 15.124], [7.772, 0.975, 20.065], [9.061, 2.494, 19.667], [8.951, 4.395, 23.728], [3.747, 9.635, 21.766], [1.214, 2.638, 21.961], [4.605, 9.135, 17.664], [10.233, 8.097, 19.651], [8.105, 4.402, 19.995], [7.711, 6.246, 18.093], [3.889, 2.605, 19.672], [7.481, 9.657, 18.219], [10.246, 9.637, 23.357], [3.996, 6.096, 19.653], [0.896, 7.886, 23.778], [0.89, 0.89, 23.78], [4.996, 2.638, 23.357], [5.242, 4.287, 19.662], [0.894, 4.386, 23.778], [2.702, 6.21, 18.2], [3.703, 7.888, 23.721], [6.414, 7.96, 17.978], [10.245, 2.638, 23.355], [8.993, 9.735, 19.578], [6.15, 4.637, 14.798], [0.781, 6.099, 15.551], [6.47, 9.636, 21.959], [8.993, 6.14, 21.77], [10.433, 6.505, 13.621], [3.946, 3.164, 14.563], [0.187, 10.076, 15.885], [4.034, 10.242, 16.142], [0.727, 7.856, 16.554], [2.18, 7.025, 14.32], [6.4, 5.994, 13.168], [1.598, 4.37, 18.264], [2.298, 4.938, 16.098], [2.036, 1.821, 13.158], [0.009, 2.815, 18.234], [9.392, 2.89, 16.303], [4.736, 6.652, 14.614], [6.001, 2.498, 14.931], [5.58, 0.968, 16.274], [2.63, 2.582, 18.159], [5.24, 6.014, 17.567], [4.802, 9.74, 11.786], [2.483, 4.505, 12.928], [0.381, 9.556, 9.826], [6.572, 0.926, 18.1], [1.643, 6.233, 12.329]]}, "structure_after_r2SCAN": {"cell_angstrom": [10.5, 10.5, 29.0], "elements": "Si Si O O Si O O Si O Si Si Si O O O O Si Si O O O O Si O O O O O Si O Si O O O O O Si O Si O Si O O O O O O O O O Si O Si Si Si Si O Si O O O O O Si Si O O O O O O Si O O O O O O Hf O O O O O Hf O O Hf O Hf O O Hf O O O Hf Hf O Hf Hf O O Hf O O O O Hf Hf O Hf Hf Hf O O O O Hf O O O O O O O Hf O Hf Hf O O Hf O O O O Hf Hf Hf O Hf O O O O Zr Zr O O Zr Mg O O O Zr O Zr O O O O O O Mg Zr", "tags": "1001111011100101110100101010010110101001110001111110100011100001001110101122122121122222211111211212222112122221212111122211111121222121212111221111111111111111111111", "positions_angstrom": [[7.813, 9.042, 14.477], [10.06, 7.42, 6.316], [2.42, 7.739, 7.455], [3.892, 8.127, 9.79], [1.2, 1.405, 11.942], [0.595, 3.526, 9.344], [6.364, 3.161, 10.169], [6.4, 3.985, 6.863], [1.524, 8.153, 11.654], [3.317, 3.097, 13.066], [6.068, 0.082, 12.388], [7.18, 6.887, 6.01], [9.618, 8.591, 7.368], [4.287, 2.592, 11.829], [2.889, 2.609, 8.379], [2.009, 1.007, 10.579], [10.353, 3.887, 10.708], [7.776, 3.397, 9.423], [6.654, 5.325, 5.92], [0.465, 5.282, 11.19], [2.307, 5.9, 5.659], [6.117, 7.909, 5.279], [5.131, 3.7, 11.022], [0.992, 3.598, 6.853], [4.146, 4.439, 9.979], [8.722, 7.001, 5.45], [9.472, 8.312, 11.851], [6.251, 1.048, 8.427], [8.091, 9.01, 7.733], [8.161, 7.49, 14.025], [3.432, 8.661, 8.305], [3.77, 7.363, 12.265], [0.285, 1.672, 15.166], [0.709, 1.144, 8.3], [6.736, 8.846, 15.641], [4.889, 4.062, 7.432], [9.225, 7.026, 12.828], [2.571, 5.163, 8.133], [4.986, 8.916, 5.904], [6.096, 7.395, 11.527], [1.534, 0.16, 9.259], [7.126, 9.677, 13.175], [0.806, 8.001, 5.412], [0.138, 6.085, 7.077], [6.625, 2.439, 6.282], [5.574, 1.076, 13.574], [8.402, 1.88, 9.293], [8.346, 5.797, 12.322], [0.126, 2.608, 11.705], [8.807, 4.167, 10.358], [4.743, 8.172, 11.184], [2.778, 10.134, 8.298], [0.314, 9.141, 11.417], [1.266, 2.675, 8.188], [3.678, 4.028, 8.499], [6.469, 0.862, 6.802], [5.642, 4.667, 12.18], [3.739, 7.668, 13.881], [10.54, 10.546, 17.321], [7.447, 4.266, 8.062], [7.717, 10.283, 6.746], [4.834, 8.659, 7.511], [3.55, 8.438, 5.218], [7.354, 0.651, 9.57], [1.484, 5.181, 6.907], [7.299, 7.582, 7.496], [0.468, 10.49, 12.402], [7.899, 9.645, 9.225], [6.862, 0.692, 11.11], [5.354, 0.035, 5.877], [3.826, 9.182, 14.276], [2.321, 7.546, 5.84], [8.239, 8.217, 19.69], [2.585, 0.534, 16.048], [4.142, 4.708, 23.292], [6.587, 8.202, 23.34], [0.612, 6.083, 18.069], [6.907, 6.451, 21.528], [8.024, 1.203, 21.808], [9.234, 9.678, 14.853], [4.186, 6.447, 21.332], [2.476, 9.876, 18.261], [3.046, 4.723, 19.654], [9.441, 9.95, 21.331], [8.025, 4.702, 21.814], [9.395, 8.203, 23.289], [4.141, 1.203, 23.283], [2.776, 8.2, 21.81], [6.582, 1.198, 23.333], [4.452, 5.178, 15.829], [5.443, 3.737, 16.953], [10.746, 1.179, 19.51], [1.719, 1.294, 18.015], [5.552, 8.184, 19.295], [9.389, 1.205, 23.284], [8.136, 2.971, 17.562], [4.286, 9.938, 19.202], [10.689, 6.45, 22.917], [5.407, 1.203, 19.001], [2.776, 4.702, 21.814], [5.44, 9.948, 22.912], [6.906, 2.953, 21.526], [1.661, 9.951, 21.53], [9.443, 6.646, 19.194], [9.937, 4.88, 15.555], [6.586, 4.698, 23.344], [3.059, 8.015, 19.732], [9.434, 2.956, 21.332], [5.438, 6.449, 22.92], [2.772, 1.202, 21.812], [4.185, 2.958, 21.333], [1.796, 7.966, 18.054], [8.027, 8.2, 21.814], [6.99, 4.804, 17.892], [1.657, 6.45, 21.523], [3.008, 1.292, 19.719], [8.103, 2.612, 14.657], [8.207, 1.249, 19.642], [9.468, 2.786, 19.24], [9.393, 4.708, 23.29], [4.189, 9.948, 21.327], [1.656, 2.951, 21.522], [4.926, 9.487, 17.286], [10.668, 8.341, 19.16], [8.537, 4.719, 19.542], [8.123, 6.58, 17.659], [4.349, 2.932, 19.182], [7.904, 9.923, 17.82], [10.688, 9.95, 22.919], [4.414, 6.423, 19.22], [1.337, 8.198, 23.34], [1.332, 1.202, 23.341], [5.438, 2.951, 22.919], [5.715, 4.64, 19.4], [1.336, 4.698, 23.34], [3.196, 6.534, 17.613], [4.145, 8.201, 23.282], [6.758, 8.266, 17.62], [10.687, 2.951, 22.917], [9.462, 10.026, 19.125], [6.351, 4.818, 14.85], [0.936, 6.158, 15.521], [6.912, 9.949, 21.52], [9.435, 6.453, 21.331], [10.61, 6.575, 13.533], [4.156, 3.359, 14.452], [0.546, 10.247, 15.431], [4.461, 10.502, 15.609], [1.067, 8.133, 16.152], [2.376, 6.931, 14.216], [6.539, 6.08, 13.109], [1.922, 4.527, 17.929], [2.384, 4.884, 15.896], [2.24, 1.864, 13.097], [0.369, 3.116, 17.8], [9.592, 3.02, 15.859], [4.915, 6.778, 14.528], [6.183, 2.71, 14.804], [5.925, 1.285, 16.161], [2.997, 2.852, 17.748], [5.663, 6.319, 17.331], [4.871, 9.714, 11.693], [2.631, 4.498, 12.706], [0.452, 9.598, 9.858], [6.995, 1.181, 17.854], [1.783, 6.258, 12.239]]}, "run_times": ["melt and quench of 2 cells with the learned potential PET-MAD, 64 runs (166 atoms): 2,265 to 5,915 s each on 4 vCPUs (AMD EPYC, Intel Xeon).", "r²SCAN relaxation, 128 runs (166 atoms): 116 to 1,186 s each on 16 vCPUs (AMD EPYC, Intel Xeon).", "HSE06 single point, 4 runs (166 atoms): 663 to 795 s each on 16 vCPUs (AMD EPYC, Intel Xeon)."]}